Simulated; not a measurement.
{"material": "amorphous Sn₇₄In₁₅Zn₁₁ oxide", "family": "amorphous oxide semiconductors", "design": {"base": "Sn", "second": "In", "second_percent": 15, "third": "Zn", "third_percent": 11, "fourth": null, "fourth_percent": 0}, "nominal_atomic_percent": {"In": 5.33, "O": 64.48, "Sn": 26.29, "Zn": 3.91}, "method": "One cell of this glass, which learned potentials quenched from the melt and DFT then relaxed. One cell's values scatter about the glass's. Springs kept the hot anions from pairing. So fast a quench leaves more disorder than a real glass has, and the composition may really crystallise or unmix. VASP then calculated the cells in r²SCAN+rVV10 at one k-point, without spin. A learned potential proposes how the ions follow a strain or a field, and directions in which it slides are pinned. That can leave one cell's modulus a fifth too high. The moduli are Voigt's averages, an upper bound. Neighbours are counted within 1.32 times the cation's usual distance to its three nearest anions, and their means are over the cations. The mean bond length averages each kind of bond's median. The formation energy is from the elements' crystals and molecules, with no correction. The electrons' responses are plain r²SCAN's. The spectrum is of independent electrons on a finer mesh, with the empty bands raised by HSE06's shift. Tauc's line is fitted where α is 30,000 to 200,000 per cm, and no gap is given where it ends well below the cells' lowest transitions. The index is at 633 nm, from ε∞ in a finite field, with that spectrum's dispersion.", "check_against_measurements": {"summary": "Against measurements on dense films and bulk glasses of oxides and oxynitrides, this method's mean error, and its root-mean-square error in a change, were: density 1% low and 5% (45 cases); Young's modulus 18% low and 21% (29 cases); index 1% high and 3% (34 cases); dielectric constant κ 3% low and 37% (76 cases); Tauc gap 13% low and 23% (31 cases, and 1 with no value). Over amorphous materials of all sorts, they were 1% high and 2% for 50 bond lengths, and 1% high and 13% for 53 coordination numbers. No formation energy or thermal conductivity was compared.", "properties": {"density": {"bar": "met", "least_change_taken_as_resolved": "12%"}, "Young's modulus": {"bar": "missed, with an error in a change of 21% (23% among films), against a bar of 11% and 64% for predicting no change", "least_change_taken_as_resolved": "26%"}, "refractive index": {"bar": "missed, with an error in a change of 4.1% among films, against a bar of 3.5% and 19% for predicting no change", "least_change_taken_as_resolved": "7%"}, "dielectric constant κ": {"bar": "missed, with an error in a change of 37% (45% among films), against a bar of 15% and 90% for predicting no change", "least_change_taken_as_resolved": "57%"}, "mean bond length": {"bar": "missed, with an error in a change of 2.7% among films, against a bar of 2% and 22% for predicting no change", "least_change_taken_as_resolved": "4%"}, "mean coordination number": {"bar": "missed, with an error in a change of 13% (15% among films), against a bar of 10% and 69% for predicting no change", "least_change_taken_as_resolved": "17%"}}}, "atoms_in_the_cell": {"In": 4, "O": 64, "Sn": 27, "Zn": 4}, "density_g_per_cm3": 6.577, "youngs_modulus_gpa": 134.866, "mean_coordination": 5.971, "mean_bond_length_angstrom": 2.087, "formation_energy_ev_per_atom": -1.75, "bulk_modulus_gpa": 112.993, "shear_modulus_gpa": 51.829, "failures": [], "structure_from_the_learned_potential": {"cubic_cell_side_angstrom": 10.79, "positions_angstrom": {"In": [[6.301, 4.467, 1.404], [2.282, 5.752, 10.065], [0.076, 1.464, 3.365], [9.522, 2.746, 6.135]], "O": [[0.065, 1.413, 7.306], [10.47, 5.19, 1.645], [4.206, 0.879, 3.561], [7.379, 6.218, 1.358], [7.544, 8.888, 0.564], [0.045, 6.407, 6.469], [4.049, 10.141, 1.565], [2.853, 5.771, 2.468], [8.571, 4.654, 7.021], [6.528, 0.64, 1.427], [3.11, 6.144, 5.199], [1.389, 0.342, 1.982], [1.491, 0.427, 4.601], [5.273, 7.828, 2.273], [2.238, 9.486, 9.944], [10.346, 8.516, 3.057], [5.933, 4.768, 9.464], [1.125, 1.163, 9.671], [0.565, 6.147, 3.9], [7.017, 0.877, 4.389], [9.205, 0.416, 2.492], [2.988, 2.23, 8.158], [0.752, 3.372, 4.099], [9.869, 7.681, 0.646], [3.729, 9.152, 4.684], [0.359, 4.768, 9.592], [4.988, 3.228, 0.551], [9.752, 2.553, 9.463], [2.32, 8.35, 2.634], [9.687, 0.257, 5.287], [2.319, 3.581, 10.356], [1.394, 7.078, 8.55], [2.919, 2.679, 2.174], [5.88, 5.641, 7.071], [9.084, 2.823, 4.001], [6.582, 9.692, 6.528], [5.76, 5.295, 3.292], [4.071, 6.953, 10.386], [3.493, 5.045, 8.464], [5.792, 2.368, 8.658], [2.541, 10.303, 7.114], [6.231, 3.527, 5.776], [3.876, 3.639, 4.796], [10.16, 10.102, 10.673], [5.57, 7.207, 4.841], [1.013, 8.552, 5.567], [4.86, 10.304, 8.517], [4.959, 0.874, 6.346], [8.637, 5.194, 9.831], [8.054, 10.502, 8.646], [7.866, 2.073, 7.256], [1.518, 7.347, 0.354], [8.089, 3.296, 1.312], [8.8, 8.469, 5.959], [0.283, 3.98, 7.094], [9.46, 7.494, 8.855], [3.901, 7.794, 7.321], [10.737, 9.763, 8.103], [7.637, 8.98, 3.276], [6.773, 7.548, 8.97], [3.592, 1.288, 10.634], [5.947, 2.734, 2.936], [8.625, 6.204, 4.058], [0.001, 2.544, 1.328]], "Sn": [[2.733, 10.292, 3.25], [0.652, 10.454, 6.276], [7.967, 10.025, 4.989], [2.014, 7.128, 6.647], [4.224, 3.345, 9.477], [6.931, 7.002, 3.247], [5.278, 2.048, 4.782], [9.728, 3.92, 0.254], [1.759, 1.884, 0.719], [6.881, 3.912, 7.766], [4.704, 1.495, 1.631], [9.178, 9.414, 1.6], [9.845, 0.569, 9.078], [3.821, 7.335, 3.572], [0.631, 6.983, 2.083], [7.746, 1.796, 2.663], [0.416, 8.521, 9.716], [9.999, 5.572, 8.102], [5.03, 6.532, 8.684], [5.163, 5.212, 5.273], [8.083, 7.088, 10.471], [1.069, 2.929, 8.548], [6.468, 0.662, 7.823], [2.977, 0.257, 8.955], [4.432, 9.622, 6.515], [2.433, 4.141, 3.501], [10.094, 7.405, 4.867]], "Zn": [[8.012, 8.609, 7.81], [9.931, 4.606, 3.469], [5.981, 9.523, 1.577], [3.344, 8.557, 0.5]]}}, "structure_relaxed_by_dft": {"cubic_cell_side_angstrom": 10.771, "positions_angstrom": {"In": [[6.275, 4.468, 1.389], [2.273, 5.739, 10.061], [0.069, 1.45, 3.36], [9.51, 2.752, 6.116]], "O": [[0.07, 1.417, 7.282], [10.459, 5.176, 1.644], [4.193, 0.877, 3.558], [7.37, 6.21, 1.353], [7.528, 8.887, 0.543], [0.043, 6.403, 6.458], [4.037, 10.117, 1.564], [2.862, 5.747, 2.461], [8.561, 4.654, 7.001], [6.516, 0.648, 1.426], [3.11, 6.13, 5.201], [1.377, 0.327, 1.976], [1.501, 0.432, 4.597], [5.26, 7.8, 2.259], [2.237, 9.462, 9.914], [10.325, 8.517, 3.056], [5.922, 4.762, 9.462], [1.12, 1.156, 9.646], [0.572, 6.136, 3.892], [7.005, 0.885, 4.384], [9.177, 0.424, 2.477], [2.995, 2.223, 8.132], [0.738, 3.355, 4.104], [9.845, 7.663, 0.654], [3.746, 9.131, 4.671], [0.355, 4.768, 9.584], [4.969, 3.216, 0.549], [9.723, 2.554, 9.441], [2.3, 8.327, 2.652], [9.678, 0.256, 5.262], [2.313, 3.569, 10.34], [1.398, 7.065, 8.536], [2.9, 2.672, 2.175], [5.871, 5.625, 7.066], [9.048, 2.829, 3.995], [6.573, 9.668, 6.509], [5.758, 5.276, 3.291], [4.064, 6.935, 10.375], [3.479, 5.031, 8.442], [5.792, 2.362, 8.651], [2.541, 10.281, 7.098], [6.229, 3.515, 5.777], [3.862, 3.628, 4.805], [10.141, 10.088, 10.654], [5.575, 7.191, 4.841], [1.024, 8.542, 5.555], [4.863, 10.281, 8.512], [4.95, 0.871, 6.343], [8.606, 5.179, 9.801], [8.036, 10.482, 8.649], [7.867, 2.056, 7.243], [1.515, 7.343, 0.355], [8.062, 3.297, 1.299], [8.795, 8.467, 5.949], [0.296, 3.985, 7.078], [9.45, 7.485, 8.841], [3.901, 7.779, 7.313], [10.714, 9.746, 8.081], [7.618, 8.969, 3.259], [6.756, 7.536, 8.95], [3.589, 1.275, 10.615], [5.922, 2.738, 2.934], [8.616, 6.207, 4.043], [10.759, 2.532, 1.322]], "Sn": [[2.727, 10.266, 3.249], [0.656, 10.441, 6.261], [7.951, 10.013, 4.971], [2.014, 7.117, 6.637], [4.214, 3.331, 9.458], [6.918, 6.991, 3.237], [5.264, 2.042, 4.779], [9.705, 3.914, 0.25], [1.746, 1.869, 0.716], [6.883, 3.906, 7.762], [4.688, 1.49, 1.633], [9.156, 9.403, 1.594], [9.826, 0.573, 9.057], [3.814, 7.314, 3.564], [0.618, 6.977, 2.077], [7.724, 1.81, 2.66], [0.419, 8.51, 9.693], [9.986, 5.567, 8.09], [5.019, 6.519, 8.671], [5.159, 5.197, 5.267], [8.068, 7.08, 10.447], [1.081, 2.923, 8.522], [6.461, 0.659, 7.81], [2.981, 0.251, 8.937], [4.43, 9.601, 6.504], [2.418, 4.128, 3.508], [10.084, 7.401, 4.857]], "Zn": [[7.998, 8.591, 7.789], [9.897, 4.601, 3.464], [5.97, 9.505, 1.565], [3.341, 8.541, 0.499]]}}, "run_times": ["melt and quench on the learned potential PET-MAD-S 1.6, 6 runs (99 to 101 atoms): 7,591 to 13,020 s each on 4 vCPUs (AMD EPYC, Intel Xeon).", "r²SCAN+rVV10 relaxation in VASP, 6 runs (99 to 101 atoms): 736 to 3,657 s each on 16 vCPUs (AMD EPYC, Intel Xeon).", "r²SCAN response to a field in VASP, 4 runs (99 to 101 atoms): 1,615 to 2,466 s each on 16 vCPUs (AMD EPYC, Intel Xeon).", "r²SCAN+rVV10 force constants in VASP, 4 runs (99 to 101 atoms): 1,289 to 1,714 s each on 16 vCPUs (AMD EPYC, Intel Xeon).", "r²SCAN+rVV10 elastic constants in VASP, 6 runs (99 to 101 atoms): 2,064 to 4,397 s each on 16 vCPUs (AMD EPYC, Intel Xeon).", "HSE06 levels in VASP, 4 runs (99 to 101 atoms): 211 to 417 s each on 16 vCPUs (AMD EPYC, Intel Xeon).", "r²SCAN optical spectrum in VASP, 4 runs (99 to 101 atoms): 1,364 to 2,102 s each on 16 vCPUs (AMD EPYC, Intel Xeon)."]}